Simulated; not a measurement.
{"formula": "Pd3Pt2Au4", "space_group": "C2/m", "property": "electric field gradients and quadrupole couplings", "method": {"name": "r²SCAN", "program": "our DFT code", "known_error": "These runs use's own PAW data, which differ from the ground state's."}, "notes": ["The gradients are for atoms at rest. Vzz is the tensor's principal value of largest size. A coupling is the size of eQVzz/h, for the isotope's tabulated quadrupole moment Q (Stone, IAEA, INDC(NDS)-0833, 2021). A site's number counts its element's sites in the structure's order.", "Spin–orbit coupling is left out, which can move the gradients at and beside Pt and Au. In our tests it moved some heavy elements' by next to nothing, and Bi's in Bi₂Se₃ by over half.", "We haven't compared a gradient at Pt with measurement, so the known error doesn't cover it."], "caution": "Some of these results are doubtful; see the notes after them.", "structure": {"cell": {"a": 9.466, "b": 2.831, "c": 11.663, "beta": 111.96}, "sites": [["Pd", "2a", 0, 0, 0], ["Pd", "4i", 0.111, 0, 0.4393], ["Pt", "4i", 0.4432, 0, 0.7792], ["Au", "4i", 0.2205, 0, 0.8872], ["Au", "4i", 0.3364, 0, 0.3405]], "relaxed_in": "r²SCAN", "starting_structure": "a calculated one from the Alexandria database"}, "values": {"sites": {"Pd1": {"Vzz_1e21_V_per_m2": -3.85, "asymmetry": 0.23, "isotope": "105Pd", "quadrupole_coupling_size_MHz": 61.4, "highest_NQR_line_MHz": 18.2}, "Pd2": {"Vzz_1e21_V_per_m2": -1.58, "asymmetry": 0.2, "isotope": "105Pd", "quadrupole_coupling_size_MHz": 25.2, "highest_NQR_line_MHz": 7.49}, "Pt": {"Vzz_1e21_V_per_m2": -8.32, "asymmetry": 0.14}, "Au1": {"Vzz_1e21_V_per_m2": -3.85, "asymmetry": 0.38, "Vzz_axis": "at 29° to its shortest bond (to Pt)", "isotope": "197Au", "quadrupole_coupling_size_MHz": 50.9, "highest_NQR_line_MHz": 26.1}, "Au2": {"Vzz_1e21_V_per_m2": -2.63, "asymmetry": 0.61, "Vzz_axis": "at 34° to its shortest bond (to Pd)", "isotope": "197Au", "quadrupole_coupling_size_MHz": 34.8, "highest_NQR_line_MHz": 18.4}}}, "ground_state": {"method": "r²SCAN", "program": "our DFT code", "energy_above_hull_meV_per_atom": 57, "magnetic_order": "none"}, "notes_on_the_results": {"notes": ["By Löwdin's projections in our DFT code, Au1's d orbitals hold 9.74 electrons, and dxy + dx²−y² − (dxz + dyz)/2 − dz² is +0.02, with z along the axis of Vzz; Au2's d orbitals hold 9.72 electrons, and dxy + dx²−y² − (dxz + dyz)/2 − dz² is +0.01, with z along the axis of Vzz. These counts move charge from anions to cations, so they compare only between sites with like neighbours, and to about 0.03 electron. A positive imbalance makes Vzz more positive, but uneven p orbitals, which aren't counted, often outweigh it.", "The gradient at Pd1, Pd2 and Pt is what is left of large parts that cancel. In our repeats of gradients over 0.3 × 10²¹ V/m² that passed our other checks, our DFT code's and VASP's sizes differed by over a quarter at 3 of 36 sites of Pd.", "The gradient at Au1 and Au2 is less sure than the known error says. Those of linear gold(I) were 11 to 38% too small, and those of square-planar gold(III) up to 1.9 mm/s off, most of all where the measured one is near zero.", "At Pd1, Pd2 and Pt, a coarser mesh of k-points may change the gradient by up to a quarter, or by 0.04 × 10²¹ V/m² where it is small."]}, "run_times": {"this_property": ["Our DFT code, r²SCAN single point with electric field gradients (9 atoms, 3,240 k-points): 74 s on 16 vCPUs (Intel Xeon).", "Our DFT code, r²SCAN single point with electric field gradients on a coarser k-mesh as a check (9 atoms, 1,620 k-points): 47 s on 16 vCPUs (Intel Xeon).", "Our DFT code, r²SCAN single point (9 atoms, 735 k-points): 21 s on 16 vCPUs (AMD EPYC).", "Together these used 38 vCPU-minutes."]}}